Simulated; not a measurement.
{"formula": "LaTi2Ir2", "space_group": "I4/mmm", "property": "relaxed structure and formation energy", "method": {"name": "r²SCAN", "program": "dft", "known_error": "On alloys and other crystals with few anions or none in our tests, it missed measured formation enthalpies by 0.05 eV per atom and volumes by 1.5% on average. Its competing phases and elements may have used one too. Put on one zero, their energies agreed within 0.13 meV per atom in nine of ten, but about one magnetic run in fifty ended in another state."}, "notes": ["A learned potential took the relaxation's first steps, and DFT finished it. No distortion of lower symmetry was looked for, except any that an order of spins or orbitals brings, so the crystal may be unstable against one.", "The values with spin–orbit coupling rest on a further run, with no atom moved. All the others leave it out.", "The hull is built from a list of measured and predicted phases of these elements, in the same method. Most of those were relaxed by a learned potential and then loosely by DFT, which in a few left the potential's cell as it was.", "In our tests the cohesive energies of 22 transition metals missed by 0.4 eV per atom on average, and a compound carries its elements' errors in proportion.", "The states at the Fermi level are averaged over about 0.1 eV.", "The formation energy is relative to double hcp La, ω-Ti (lower in r²SCAN than its usual form) and fcc Ir.", "Our list of phases has no other structure of this formula, so none was compared."], "caution": "Some of these results are doubtful; see the notes after them.", "structure": {"cell": {"a": 4.302, "c": 10.825}, "sites": [["La", "2a", 0, 0, 0], ["Ti", "4d", 0, 0.5, 0.25], ["Ir", "4e", 0, 0, 0.376]], "relaxed_in": "r²SCAN", "before_relaxation": {"source": "a calculated one from the Open Quantum Materials Database", "space_group": "I4/mmm", "cell": {"a": 4.304, "c": 10.856}, "sites": [["La", "2a", 0, 0, 0], ["Ti", "4d", 0, 0.5, 0.25], ["Ir", "4e", 0, 0, 0.3763]]}}, "values": {"formation_energy_eV_per_atom": -0.876, "energy_above_hull_meV_per_atom": 0, "cohesive_energy_eV_per_atom": 6.39, "band_gap_eV": 0.0, "states_at_fermi_level_per_eV_per_atom": 0.96, "unenhanced_sommerfeld_coefficient_mJ_per_K2_per_mol_of_atoms": 2.27, "density_g_per_cm3": 10.26, "volume_Å3_per_atom": 20.04, "magnetic_order": "none", "formation_energy_with_spin_orbit_eV_per_atom": -0.877, "band_gap_with_spin_orbit_eV": 0.0, "states_at_fermi_level_with_spin_orbit_per_eV_per_atom": 1.13, "dimensions_of_bonding": 3, "is_polar": false, "nearest_neighbours_Å": {"Ti–Ir": 2.55, "La–Ir": 3.33}, "neighbours": {"La": "8 Ir at 3.33 Å and 8 Ti at 3.46 Å", "Ti": "4 Ir at 2.55 Å, 4 Ti at 3.04 Å and 4 La at 3.46 Å [distorted cuboctahedron]", "Ir": "4 Ti at 2.55 Å, 1 Ir at 2.69 Å and 4 La at 3.33 Å"}, "lowest_mixture_of_other_formulas": [{"formula": "TiIr", "space_group": "Cmmm", "share_of_atoms": 0.4, "formation_energy_eV_per_atom": -0.957, "structure_is_from": "OQMD"}, {"formula": "La2Ir", "space_group": "Pnma", "share_of_atoms": 0.3, "formation_energy_eV_per_atom": -0.685, "structure_is_from": "Alexandria"}, {"formula": "Ti2Ir", "space_group": "I4/mmm", "share_of_atoms": 0.3, "formation_energy_eV_per_atom": -0.781, "structure_is_by_analogy": true}], "energy_above_that_mixture_meV_per_atom": -53}, "notes_on_the_results": {"notes": ["No lower state came from starting with parallel or opposed spins.", "Spin–orbit coupling's change in the states at the Fermi level is so large that it may come from a sharp peak in the density of states, and is then unreliable."]}, "run_times": {"relaxation_and_ground_state": ["The learned potential PET-MAD, first guess at the structure, which DFT may not use (5 atoms): 10 s on 4 vCPUs (Intel Xeon).", "r²SCAN single point, 17 runs: from 3 s (5 atoms, 400 k-points, light settings) to 32 s (10 atoms, 200 k-points, spin-polarised, light settings) on 4 vCPUs, summing to 3.6 min.", "r²SCAN relaxation, 2 runs (5 atoms): 9 s (400 k-points, 6 steps) and 14 s (864 k-points, 5 steps) on 4 vCPUs (Intel Xeon 6975P-C).", "r²SCAN single point with band energies (5 atoms, 512 k-points, bands at 199 k-points): 10 s on 4 vCPUs (AMD EPYC 9R45).", "r²SCAN single point with density of states (5 atoms, 243 k-points, 1,944-point k-mesh for the density of states): 6 s on 4 vCPUs (AMD EPYC).", "r²SCAN+SOC single point with density of states (5 atoms, 243 k-points, 1,944-point k-mesh for the density of states): 18 s on 4 vCPUs (AMD EPYC).", "Together these used 19 vCPU-minutes."]}}